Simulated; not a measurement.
{"material": "amorphous Ge₃₅S₅₀Te₁₅", "nominal_atomic_percent": {"Ge": 35.0, "S": 50.0, "Te": 15.0}, "how_its_cells_were_made": "A learned potential (a NEP) cooled 6 melts of about 100 atoms (starting temperature 1200 K) at 0.7 K/ps, under 0.3 GPa, and another, PET-MAD, annealed them. VASP, in r²SCAN+rVV10 without spin, then relaxed each glass's atoms and volume at 0 K. The melts were cooled under a load, which was chosen to bring six trial glasses near their measured densities. So fast a quench leaves more disorder than a real glass has, and the composition may really crystallise or unmix.", "cell": "Number 4 of 6. One cell's values scatter about the glass's.", "atoms_in_the_cell": {"Ge": 35, "S": 50, "Te": 15}, "structure": {"method": "A learned potential's quench, last relaxed in r²SCAN+rVV10 by our DFT code.", "cubic_cell_side_angstrom": 14.292, "positions_angstrom": {"Ge": [[13.68, 12.61, 4.43], [4.43, 5.94, 12.41], [12.99, 12.03, 0.35], [13.35, 4.73, 12.9], [5.73, 2.08, 8.96], [4.81, 9.83, 8.72], [7.15, 4.66, 7.59], [11.41, 1.07, 5.07], [10.07, 0.08, 7.96], [11.43, 7.0, 1.5], [13.43, 0.46, 7.71], [2.27, 1.24, 8.5], [13.15, 8.38, 6.92], [1.31, 9.63, 8.9], [1.71, 13.18, 1.5], [9.58, 12.3, 11.03], [4.96, 5.98, 1.48], [1.43, 7.76, 11.92], [10.3, 9.88, 13.76], [6.28, 3.29, 13.74], [0.81, 6.28, 4.69], [14.28, 2.97, 10.3], [11.42, 0.84, 11.28], [4.04, 8.18, 4.08], [2.81, 4.8, 4.34], [10.16, 7.36, 6.49], [6.64, 0.34, 1.77], [9.65, 13.29, 0.22], [4.4, 11.87, 3.24], [7.22, 4.82, 10.77], [4.41, 13.59, 10.38], [13.04, 3.11, 2.2], [3.72, 0.94, 3.31], [3.14, 10.78, 11.56], [11.06, 4.96, 4.29]], "S": [[3.24, 0.48, 1.17], [2.07, 9.58, 13.08], [6.05, 0.78, 10.71], [13.58, 0.85, 9.96], [8.87, 0.42, 1.8], [9.42, 11.24, 1.02], [7.43, 2.31, 7.67], [3.7, 13.42, 4.64], [10.97, 2.78, 3.49], [0.12, 8.2, 10.16], [5.37, 4.28, 9.48], [6.03, 1.08, 14.03], [3.23, 4.73, 2.13], [5.71, 7.72, 2.64], [4.21, 12.56, 12.37], [4.83, 9.49, 10.92], [7.93, 3.28, 12.19], [9.76, 6.14, 3.01], [9.42, 1.0, 6.01], [11.63, 13.6, 3.84], [3.06, 8.68, 7.92], [1.38, 3.3, 8.59], [2.51, 0.48, 10.56], [4.89, 10.21, 4.73], [9.75, 7.84, 0.14], [4.3, 3.76, 12.85], [2.77, 11.21, 1.87], [10.52, 5.08, 6.42], [12.94, 2.15, 6.32], [5.83, 1.72, 3.33], [1.67, 11.49, 10.05], [14.27, 10.28, 7.25], [11.95, 13.17, 7.46], [10.28, 1.69, 9.42], [0.45, 14.15, 2.99], [0.19, 6.53, 6.83], [6.24, 12.42, 2.05], [13.27, 5.13, 3.67], [11.69, 12.81, 10.91], [4.21, 1.47, 7.45], [6.48, 6.62, 11.81], [12.44, 10.34, 13.27], [2.84, 6.33, 10.91], [8.74, 5.29, 9.3], [0.67, 12.83, 13.85], [8.64, 13.73, 12.55], [1.18, 14.05, 7.22], [11.79, 13.93, 0.19], [4.1, 7.23, 14.14], [6.81, 4.74, 1.08]], "Te": [[0.77, 2.78, 12.74], [9.01, 9.85, 11.55], [12.47, 4.77, 10.45], [11.73, 8.58, 4.79], [1.96, 2.39, 4.59], [4.67, 12.36, 8.06], [8.42, 12.56, 8.72], [6.83, 8.15, 8.48], [13.18, 10.74, 2.53], [14.28, 6.91, 13.87], [7.75, 8.08, 5.88], [11.41, 4.34, 0.31], [11.24, 8.17, 8.69], [1.49, 8.48, 3.41], [4.42, 6.18, 5.8]]}}, "density": {"method": "The volume that VASP's r²SCAN+rVV10 gave after the learned potential's quench.", "known_error": "It was about 4% under the measured density in 32 chalcogenide glasses and films.", "g_per_cm3": 3.45}, "thermal_conductivity": {"method": "Calculated by the harmonic theory of Allen and Feldman, in r²SCAN+rVV10 without spin, by our plane-wave PAW DFT code. That relaxed the cell's atoms again at its volume, to 0.003 eV/Å, and found its force constants by perturbation theory, at 300 eV and Γ. They were interpolated to 4×4×4 wavevectors, with the long-ranged forces of the Born charges. A mode's diffusivity sums its couplings to the others by the heat flux, and we gave that sum's delta function a Gaussian's standard deviation of 0.53 meV, which is four spacings of the lower half of the modes. The modes have Bose–Einstein statistics, and the structure is frozen at every temperature. Anharmonicity, the long free paths of sound waves, any electrons' heat and a film's interfaces are left out.", "known_error": "It usually reads low, and it failed its check on changes. For about 35 chalcogenide glasses and films at room temperature, it gave a median of about 0.75 of the measured value, and 0.6 to 1.15 for eight in ten. Most bulk selenides read about 0.7, as did Ge₂Sb₂Te₅, the best-measured film, while one laboratory's films and two Te-rich glasses mostly read high. It followed the changes among bulk Ge–Ga–Se glasses, but among like tellurides it did worse than assuming none. Other temperatures are unchecked, and many such glasses soften or crystallise below 600 K.", "cautions": ["Some of these results are doubtful; see the notes after them."], "at_300_k_w_per_m_k": 0.175, "along_x_y_and_z_at_300_k_w_per_m_k": [0.174, 0.194, 0.159], "by_temperature_w_per_m_k": {"100 K": 0.145, "150 K": 0.16, "200 K": 0.168, "250 K": 0.173, "300 K": 0.175, "400 K": 0.179, "500 K": 0.18, "600 K": 0.181}, "notes_on_the_results": {"cautions": ["In this cell, some interpolated modes away from Γ are imaginary, and are left out."]}}, "dielectric_response": {"method": "Perturbation theory in r²SCAN+rVV10 by our DFT code, on one shifted k-point, with the ions' part from the harmonic modes at Γ. One soft mode can dominate that part in a cell.", "known_error": "These weren't checked against measurements, and defect levels in a quenched cell's gap can inflate them. In 99 chalcogenide cells the electronic constant was a median 6% above that of a method in VASP, and the static one 9%.", "electronic_dielectric_constant": 6.01, "static_dielectric_constant": 8.78, "mean_born_charges_e": {"Ge": 2.46, "S": -1.54, "Te": -0.62}}, "run_times": ["r²SCAN+rVV10 relaxation, perturbation theory with a field and Allen–Feldman sums in our DFT code (100 atoms): 637 s on 16 vCPUs (AMD EPYC)."]}